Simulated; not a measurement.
{"formula": "Pb2EuS3", "space_group": "P-3m1", "property": "band gap", "method": {"name": "HSE06, without phonons or spin–orbit coupling", "program": "our DFT code", "known_error": "In our tests on three rock-salt chalcogenides of divalent europium, HSE06's gap was 1 to 1.5 eV narrower than the measured one, and we have no test on its other compounds."}, "notes": ["With divalent europium this gap depends on the code: VASP's is usually about 0.3 eV narrower than our DFT code's.", "Spin–orbit coupling, which is left out, may narrow or close this gap.", "In our tests on 186 insulators with lead, it took 0.3 eV off the gap in the median, and up to 1.4.", "HSE06 with spin–orbit coupling isn't set up here for magnets.", "The remaining notes are on the crystal's structure and ground state.", "r²SCAN can make the volume of a compound of divalent Eu 5% too small."], "caution": "The crystal's structure or ground state is in some doubt; see the notes after the results.", "values": {"band_gap_eV": 1.02, "gap_type": "direct", "valence_top_at": "Γ", "conduction_bottom_at": "Γ", "least_direct_gap_eV": 1.02, "band_gap_with_spin_orbit_eV": null}, "structure": {"cell": {"a": 4.191, "c": 10.284}, "sites": [["Pb", "2d", "1/3", "2/3", 0.3322], ["Eu", "1a", 0, 0, 0], ["S", "1b", 0, 0, 0.5], ["S", "2d", "1/3", "2/3", 0.8407]], "relaxed_in": "r²SCAN+rVV10", "starting_structure": "a calculated one from the Open Quantum Materials Database"}, "ground_state": {"method": "r²SCAN+rVV10", "program": "our DFT code", "energy_above_hull_meV_per_atom": 15, "band_gap_eV": 0.0, "band_gap_with_spin_orbit_eV": 0.0, "magnetic_order": "ferromagnetic", "kind_of_order_is_decided_in_this_method": false}, "notes_on_the_results": {"notes": ["Both edges belong to the majority spin.", "The structure was relaxed as a metal's, since r²SCAN+rVV10 leaves it no gap.", "The remaining notes are on the crystal's structure and ground state.", "The magnetic order is undecided, since the lowest states are too close to rank with confidence.", "r²SCAN puts europium's filled 4f states too high, which often closes a gap, and then makes its magnetic order unreliable. In that functional the crystal's electrons nearly fill whole bands, so the real one may well be a semiconductor.", "Spin–orbit coupling takes the ground state's density of states at the Fermi level from 0.06 to 0.00 per eV per atom.", "r²SCAN+rVV10 can choose the wrong magnetic order in a metal."]}, "run_times": {"this_property": ["Our DFT code, HSE06 single point with band energies (6 atoms, 144 k-points, bands at 4 k-points, spin-polarised): 65 s on 16 vCPUs (Intel Xeon)."]}}